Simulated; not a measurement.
{"formula": "Ni3OF5", "space_group": "P1", "property": "orbital make-up of the electronic states", "method": {"name": "r²SCAN+U (U = 2.4 eV on Ni), with Löwdin's projections of the states", "program": "our DFT code", "known_error": "In our tests on eleven compounds of Cr to Ni, VASP's U, which acts on other orbitals than our DFT code's, gave the d states 1 to 9 points more of the valence edge, in one made the lowest empty state another band's, and moved the d states' centre up by up to 0.4 eV and the anion's p down by up to 0.6 in the five where those were compared, while another choice of orbitals often changes a share by 10 to 60% of itself."}, "notes": ["Our DFT code projects the states on free atoms' orbitals, made orthogonal by Löwdin's method, and our own script averages over energy, so counts and shares are approximate.", "A shell's centre is the mean energy of the middle 80% of its filled states, over all its element's atoms, and its marks are the means around their 10% and 90% points. Its count includes its share of the bonds, so a formally empty shell has one too.", "What a shell has below the lowest energy that is counted, as in the 2s bands of N, O and F, is left out, so its count can be short.", "Energies are from the valence-band top, and states are counted down to −12 eV. A shell may have gaps between its marks, so its centre is a mean and needn't be a level. Weight in a distant band can pull a mark far out, and the centre too.", "The U lowers the filled states of the shell that it acts on and raises the empty ones, so these figures depend on its size.", "The shares of the highest filled and the lowest empty state are means over any states that are degenerate with them. Those within 0.3 eV can differ, since a flatter band nearby can outweigh that state.", "The rest of the states lies in shells that aren't named, such as most elements' outer s, or in no orbital, as between the atoms. Most metals' empty p shells aren't projected on, so their neighbours' counts and shares take in part of that weight.", "The remaining notes are on the crystal's structure and ground state.", "In our tests on five chlorides and bromides, the gap in r²SCAN with a U was up to 1.5 eV too narrow. We have tested no fluoride, whose gap may be several eV too narrow.", "r²SCAN+U can choose the wrong magnetic order, or give one to a crystal that really has none."], "values": {"filled_shells": {"Ni 3d": {"electrons_per_atom": 8.1, "centre_eV": -2.36, "lower_mark_eV": -5.5, "upper_mark_eV": -0.8}, "O 2p": {"electrons_per_atom": 4.8, "centre_eV": -2.97, "lower_mark_eV": -5.7, "upper_mark_eV": -0.5}, "F 2p": {"electrons_per_atom": 5.7, "centre_eV": -3.73, "lower_mark_eV": -5.8, "upper_mark_eV": -1.4}}, "shares_within_0.3_eV_of_the_valence_band_top_percent": {"Ni 3d": 40, "O 2p": 38, "F 2p": 21, "the rest": 2}, "shares_within_0.3_eV_of_the_conduction_band_bottom_percent": {"O 2p": 74, "Ni 3d": 22, "F 2p": 2, "the rest": 2}, "shares_of_the_highest_filled_state_percent": {"Ni 3d": 40, "O 2p": 39, "F 2p": 19, "the rest": 2}, "shares_of_the_lowest_empty_state_percent": {"O 2p": 69, "Ni 3d": 26, "F 2p": 2, "the rest": 3}}, "structure": {"cell": {"a": 5.561, "b": 5.573, "c": 7.249, "alpha": 72.24, "beta": 72.31, "gamma": 72.37}, "sites": [["Ni", "1a", 0, 0, 0], ["Ni", "1a", 0.0048, 0.0119, 0.4965], ["Ni", "1a", 0.3264, 0.3349, 0.1734], ["Ni", "1a", 0.3452, 0.3446, 0.6704], ["Ni", "1a", 0.6666, 0.6651, 0.8293], ["Ni", "1a", 0.682, 0.6534, 0.3425], ["O", "1a", 0.5744, 0.5659, 0.632], ["O", "1a", 0.9771, 0.3611, 0.3356], ["F", "1a", 0.0366, 0.645, 0.6671], ["F", "1a", 0.1086, 0.1101, 0.7012], ["F", "1a", 0.2333, 0.2324, 0.9676], ["F", "1a", 0.3038, 0.6976, 0.0006], ["F", "1a", 0.3767, 0.962, 0.3349], ["F", "1a", 0.4391, 0.4324, 0.3701], ["F", "1a", 0.6423, 0.0336, 0.67], ["F", "1a", 0.6952, 0.3025, 0.0046], ["F", "1a", 0.768, 0.7634, 0.037], ["F", "1a", 0.906, 0.8984, 0.2985]], "relaxed_in": "r²SCAN+U (U = 2.4 eV on Ni)", "starting_structure": "a calculated one from the Alexandria database"}, "ground_state": {"method": "r²SCAN+U", "program": "our DFT code", "energy_above_hull_meV_per_atom": 68, "magnetic_order": "antiferromagnetic"}, "run_times": {"this_property": ["Our DFT code, r²SCAN+U single point with density of states (36 atoms, 60 k-points, 480-point k-mesh for the density of states, spin-polarised): 12 min on 16 vCPUs (AMD EPYC)."]}}